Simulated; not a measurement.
{"formula": "CoIn2", "space_group": "P-1", "property": "a calculation that gave no result", "of": {"calculation": "small strains"}, "method": {"name": "small strains, for the crystal as relaxed in r²SCAN", "program": "The DFT code for the ground state"}, "notes": ["The remaining notes are on the crystal's structure and ground state.", "r²SCAN puts the magnetic metals Cr, Fe and Co too low in energy beside many of their compounds, so one that has been made can seem unstable, most of all where that element is among its competing phases.", "r²SCAN can give a metal moments that are too large, or that the real one lacks, and can choose the wrong order."], "caution": "The crystal's structure or ground state is in some doubt; see the notes after the results.", "structure": {"cell": {"a": 5.322, "b": 9.301, "c": 9.375, "alpha": 75.49, "beta": 89.86, "gamma": 82.07}, "sites": [["Co", "2i", 0.0168, 0.0061, 0.2495], ["Co", "2i", 0.1108, 0.495, 0.3907], ["Co", "2i", 0.3887, 0.5058, 0.109], ["Co", "2i", 0.4798, 0.996, 0.2507], ["In", "2i", 0.1308, 0.4228, 0.8909], ["In", "2i", 0.1869, 0.2435, 0.6079], ["In", "2i", 0.1949, 0.2583, 0.2707], ["In", "2i", 0.2306, 0.0803, 0.9761], ["In", "2i", 0.2688, 0.92, 0.5238], ["In", "2i", 0.3026, 0.7432, 0.2298], ["In", "2i", 0.3161, 0.7565, 0.8917], ["In", "2i", 0.3697, 0.5745, 0.6104]], "relaxed_in": "r²SCAN", "starting_structure": "a measured one from the Crystallography Open Database"}, "ground_state": {"method": "r²SCAN", "program": "dft", "energy_above_hull_meV_per_atom": 54, "magnetic_order": "ferrimagnetic", "kind_of_order_is_decided_in_this_method": false}, "notes_on_the_results": {"notes": ["A strained cell's electrons did not reach self-consistency.", "The remaining notes are on the crystal's structure and ground state.", "The crystal's relaxation began in space group Fddd with 12 atoms in the primitive cell, and didn't keep that symmetry.", "The magnetic order is undecided, since the lowest states are too close to rank with confidence."]}, "run_times": {"this_calculation": ["r²SCAN relaxation in a fixed cell for the elastic constants, with its SCF unconverged, 14 runs (24 atoms, 225 k-points, spin-polarised): 8.9 to 53 min each on 16 vCPUs, summing to 6.6 h.", "r²SCAN relaxation in a fixed cell for the elastic constants, 8 runs (24 atoms, 225 k-points, spin-polarised): from 25 min (8 steps) to 1.9 h (10 steps) on 16 vCPUs, summing to 9.0 h.", "Together these used 250 vCPU-hours."]}}